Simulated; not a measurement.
{"formula": "K3Y2NpTe6", "space_group": "C2/m", "property": "magnetic ground state among collinear orders", "method": {"name": "r²SCAN+rVV10", "program": "dft", "known_error": "On compounds of Ce, Yb and the actinides in our tests, it told rightly whether a magnet has a net moment or is an antiferromagnet in 29 of 41, and gave moments to 30 of 43 that have no magnetic order."}, "notes": ["The moments are spins alone, and a site's is that within a sphere whose radius is about 0.4 of its atom's shortest bond.", "The values with spin–orbit coupling rest on a further run, with no atom moved and the spins started along c. All the others leave it out. A small change in an actinide's spin doesn't show that the coupling matters little.", "A partly filled 5f shell has several states in r²SCAN, and a calculation can end in one that is up to 0.1 eV per atom above the lowest, with another gap and another ranking of the magnetic orders.", "The moments on neptunium are the spins alone, without the orbital moment, which opposes the spin and is usually as large or larger. The real moments on neptunium, and their order, may be quite different, or they may vanish.", "With moments on an open 5f shell, the gap in r²SCAN+rVV10 was typically one to two thirds of HSE06's in our tests, both without spin–orbit coupling, which may narrow them.", "With spin–orbit coupling a gap in r²SCAN+rVV10 is usually too narrow, so it needn't be nearer the real one than the gap without."], "caution": "Some of these results are doubtful; see the notes after them.", "values": {"magnetic_order": "ferromagnetic", "kind_of_order_is_decided_in_this_method": false, "net_moment_μB_per_formula_unit": 4.0, "magnetisation_T": 0.11, "site_moments_μB": {"Np": 3.85}, "with_spin_orbit": {"sizes_of_spin_moments_μB": {"Np": 3.71}, "net_spin_moment_μB_per_formula_unit": 3.88}, "without_it_on_the_same_k_points": {"sizes_of_spin_moments_μB": {"Np": 3.85}, "net_spin_moment_μB_per_formula_unit": 4.0}, "list_of_orders": [{"order": "spins opposed in none of the Np–Np pairs at 7.80 Å and all at 8.50 Å", "energy_meV_per_magnetic_atom": -2.5}, {"order": "spins opposed in half of the Np–Np pairs at 7.80 Å and all at 8.50 Å", "energy_meV_per_magnetic_atom": -2.4}, {"order": "spins opposed in half of the Np–Np pairs at 7.80 Å and none at 8.50 Å", "energy_meV_per_magnetic_atom": -2.1}, {"order": "spins opposed in all of the Np–Np pairs at 7.80 Å and all at 8.50 Å", "energy_meV_per_magnetic_atom": -1.4}, {"order": "parallel spins", "energy_meV_per_magnetic_atom": 0}]}, "structure": {"cell": {"a": 7.815, "b": 13.497, "c": 8.502, "beta": 107.73}, "sites": [["K", "2a", 0, 0, 0], ["K", "4g", 0, 0.3352, 0], ["Y", "4h", 0, 0.1667, 0.5], ["Np", "2d", 0, 0.5, 0.5], ["Te", "4i", 0.2311, 0, 0.7129], ["Te", "8j", 0.2415, 0.3305, 0.7138]], "relaxed_in": "r²SCAN+rVV10", "starting_structure": "a calculated one from the Alexandria database"}, "ground_state": {"method": "r²SCAN+rVV10", "program": "dft", "energy_above_hull_meV_per_atom": 0}, "notes_on_the_results": {"notes": ["By their coarse meshes of k-points, the list's energies can be several meV off.", "The magnetic order is undecided, since the lowest states are too close to rank with confidence. One of them has opposed spins and no net moment, and the values are for another.", "This is the lowest state found from six collinear starts. The list's distances and energies, per Np, are from rougher runs with fewer k-points, on the structure relaxed from parallel spins. The differences below zero are too small for those runs to tell, and the lowest had no final run. The gap depends on the order: in r²SCAN+rVV10 and on the same k-points, another state, with opposed spins and no net moment, has a gap that is 0.20 eV wider. The list leaves out further states, from −0.5 up.", "A run with spin–orbit coupling can settle in several states, so it was started both afresh and from the saved density of a run without the coupling. The start from the density gives the values with the coupling, since it ended 180 meV per Np atom below the fresh start, which had a gap of 0.51 eV. These starts can't rule out a still lower state. Each run that read the density was on the DFT code, and its time includes a repeat of the run that saved it."]}}